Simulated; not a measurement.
{"formula": "LuFe2", "space_group": "Fd-3m", "property": "relaxed structure and ground state", "method": {"name": "PBE+D3", "program": "dft", "in_general": "The crystal is relaxed with density functional theory in a plane-wave PAW code, using PBE+D3, with spin. That is PBE, a GGA functional, with the D3(BJ) correction for dispersion forces. DFT starts from a learned potential's guess (PET-MAD or PET-OMat) where that lies near the starting structure, and from the starting structure too where the guess goes far. A few collinear magnetic orders are tried wherever a moment survives, and the relaxation keeps the starting symmetry unless such an order lowers it. All this is at 0 K, for perfectly ordered crystals, without zero-point energy, spin–orbit coupling or a Hubbard U."}, "values": {"volume_Å3_per_atom": 14.63, "density_g_per_cm3": 10.85, "formation_energy_eV_per_atom": -0.189, "band_gap_eV": 0.0, "magnetic_order": "ferromagnetic", "net_spin_moment_μB_per_formula_unit": 2.89, "largest_atomic_spin_moment_μB": 1.72}, "structure": {"origin_choice": 2, "cell": {"a": 7.055}, "sites": [["Lu", "8a", 0.125, 0.125, 0.125], ["Fe", "16d", 0.5, 0.5, 0.5]], "relaxed_in": "PBE+D3", "starting_structure": "a calculated one from the Materials Project", "before_relaxation": {"space_group": "Fd-3m", "origin_choice": 2, "cell": {"a": 7.204}, "sites": [["Lu", "8a", 0.125, 0.125, 0.125], ["Fe", "16d", 0.5, 0.5, 0.5]]}}, "notes_on_the_results": {"notes": ["Relaxed LuFe₂: space group Fd-3m, 6 atoms in the primitive cell, 14.63 Å³ per atom, 10.85 g/cm³", "Neighbours: Lu has 12 Fe at 2.92 Å and 4 Lu at 3.05 Å. Fe has 6 Fe at 2.49 Å and 6 Lu at 2.92 Å [icosahedron].", "Formation energy: −0.189 eV per atom, from hcp Lu (space group P6_3/mmc) and ferromagnetic bcc Fe (space group Im-3m).", "Magnetism: ferromagnetic, with a net moment of 2.89 μB per formula unit (μ₀M = 0.766 T). The moments within atomic spheres, whose radii are about 0.4 of each atom's shortest bond and so grow with it, are Lu −0.23, Fe 1.72 μB.", "This is the lowest state found from 11 collinear starts. On the structure relaxed from parallel spins, rougher runs with fewer k-points give the states these energies in meV per Fe, by the share of Fe–Fe pairs that are opposed: parallel, 0; 1/4 at 2.49 Å and half at 4.32 Å, +87; 1/3 at 2.49 Å and 2/3 at 4.32 Å, +103; 2/3 at 2.49 Å and 2/3 at 4.32 Å (1.2 μB on Fe), +155. With each relaxed and with the full k-points, the best other state lies 84 meV per Fe higher. The list leaves out further states, from +183 up.", "Band gap (PBE+D3): none, so it is a metal. The density of states at the Fermi level, averaged over about 0.1 eV, is 0.93 per eV per atom. Its spin polarisation is 32%, in favour of the majority spin."]}, "run_times": {"this_calculation": ["PBE+D3 single point, 14 runs: from 3 s (6 atoms, 7×7×7 k-mesh, light settings) to 32 s (12 atoms, 500 k-points, spin-polarised) on 4 vCPUs, summing to 3.2 min.", "PBE+D3 relaxation (6 atoms, 432 k-points, spin-polarised, 5 steps): 7 s on 4 vCPUs (AMD EPYC).", "PBE+D3 relaxation (12 atoms, 256 k-points, spin-polarised, 6 steps): 14 s on 16 vCPUs (AMD EPYC).", "PBE+D3 single point, 4 runs (6 atoms, spin-polarised, light settings): from 6 s (432 k-points) to 26 s (7×7×7 k-mesh) on 4 vCPUs, summing to 58 s.", "PBE+D3 single point with band energies (6 atoms, 1,024 k-points, bands at 96 k-points, spin-polarised): 10 s on 4 vCPUs (AMD EPYC).", "s-dftd3, D3 dispersion energies at several volumes (6 atoms): 2 s on 4 vCPUs (Intel Xeon).", "Together these used 22 vCPU-minutes."]}}